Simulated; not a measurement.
{"material": "amorphous SiO₂/largely crystalline HfO₂ with an oxide layer of 50% Al and 50% Ge", "family": "dipole layers between amorphous silica and largely crystalline hafnia", "design": {"dopant": "Ge", "codopant": "Al", "share": 50}, "added_cations_1e14_per_cm2": {"Al": 3.63, "Ge": 3.63}, "method": "Learned potentials made this structure. NEP89 quenched the two films, and PET-MAD relaxed them, and then, with every mass set to 25 u, melted the middle of the stack at 5000 K, held it at 3200 K for 4.5 ps, cooled it to 1400 K in 9 ps and then to 100 K, and relaxed it. r²SCAN at 500 eV (PAW, Γ point, dipole correction) then relaxed it for up to 12 steps, towards 0.12 eV/Å. Atoms tagged 0 stayed where the potentials put them, and those tagged 2 moved as one body. The undoped stacks' and crystalline oxides' values were calculated beforehand in the DFT code, with the same PAW files. A threshold shift is the vacuum step of a blank, which is the same stack with a layer of HfO₂, less this stack's.", "check_against_measurements": "This method missed its check: for six elements, differences between mean shifts were 0.32 V off, where 0.25 was allowed and predicting no change gives 0.44. That supports a large change's direction, and not its size. The other quantities are unchecked. Measured with Al alone, in other stacks: +40 mV for each 10¹⁴/cm² (Suarez-Segovia et al., IEEE Electron Device Letters), and +0.12 V for 0.56 nm of its oxide (Zheng et al., IEEE Transactions on Electron Devices, 2022). No measured shift was compared for Ge.", "limits": "There is no silicon channel, gate metal or fixed charge, and the layer was put at the interface by hand. The potentials have no explicit long-range electrostatics. PET-MAD's energies favour large dipoles more than r²SCAN's do, so it probably exaggerates differences between layers. The slab's free faces can set its gap. The melt's height is fixed by an assumed volume for each oxide, which the added thickness mostly repeats.", "note": "This is one small glass. Its step scatters from glass to glass by 0.6 to 1.2 V, depending on the layer, so only the mean of many is a prediction. A state's shares are as the DFT code divides it among the atoms, and another division would give other shares.", "zero_of_the_shifts": "The blank only adds HfO₂ to HfO₂, which should shift nothing, yet its vacuum step lies 0.26 ± 0.05 V from that of the stack with no layer, for an unknown cause. So the zero of these shifts is unsure by about that much, and those from the blank were mostly more negative than the measured ones.", "threshold_shift_of_all_cells_V": {"mean": 0.237, "standard_error": 0.084, "cells": 124, "mean_from_the_stack_with_no_layer": 0.502}, "r2SCAN": {"vacuum_step_hafnia_less_silica_eV": -2.452, "slab_gap_eV": 3.713, "highest_filled_state_shares": {"Si": 0.03, "O": 0.96, "Hf": 0.0, "Ge": 0.0, "Al": 0.0}, "lowest_empty_state_shares": {"Si": 0.0, "O": 0.5, "Hf": 0.31, "Ge": 0.18, "Al": 0.01}, "threshold_shift_V": 0.847, "largest_force_left_eV_per_angstrom": 0.076, "dopants": {"Al": {"effective_coordination_number": 4.12, "oxygen_bond_angstrom": 1.795, "share_of_its_oxygens_on_Si": 0.31, "share_of_its_oxygens_on_Hf": 0.75}, "Ge": {"effective_coordination_number": 3.94, "oxygen_bond_angstrom": 1.767, "share_of_its_oxygens_on_Si": 0.19, "share_of_its_oxygens_on_Hf": 0.88}}, "Si_O_Si_bridges": 42, "oxygens_on_one_Si": 12, "O_O_bonds": 0}, "structure_from_the_learned_potentials": {"cell_angstrom": [10.5, 10.5, 29.0], "elements": "Si Si O O Si O O Si O Si Si Si O O O O Si Si O O O O Si O O O O O Si O Si O O O O O Si O Si O Si O O O O O O O O O Si O Si Si Si Si O Si O O O O O Si Si O O O O O O Si O Hf O Hf O O O O O O O O O Hf O Hf Hf O O O O O O Hf Hf O Hf Hf O O O O O O Hf Hf O Hf Hf Hf O O Hf O Hf O O Hf O Hf O O Hf Hf O Hf O O O O O O Hf O O O O Hf O Hf O O O O O O Ge Ge Ge Al O O O O O O O Ge O O O Al Al Al", "tags": "0110000100011010001011010101101001010110101110000001011100011110110101012221211111212112122112121111211222211121222122222222121122211122112211111111111111111111111111", "positions_angstrom": [[4.136, 7.156, 6.405], [7.825, 10.367, 12.417], [7.595, 2.772, 11.298], [8.192, 3.64, 8.723], [0.783, 10.255, 6.057], [3.46, 0.611, 9.089], [5.888, 6.121, 8.624], [3.974, 6.572, 11.512], [10.328, 5.417, 8.002], [1.398, 2.364, 6.55], [1.23, 7.497, 5.976], [6.85, 8.95, 15.154], [0.374, 8.759, 11.22], [1.045, 3.868, 6.126], [2.658, 2.823, 10.233], [9.166, 0.664, 8.922], [3.33, 0.616, 7.482], [4.938, 7.411, 9.02], [4.229, 6.38, 13.063], [4.761, 0.127, 6.942], [5.424, 2.815, 13.088], [8.964, 7.291, 11.955], [5.347, 4.935, 7.601], [2.503, 4.882, 16.547], [4.253, 4.158, 8.511], [6.445, 0.658, 12.044], [7.31, 9.97, 7.158], [0.941, 6.4, 10.193], [9.334, 8.356, 10.804], [4.71, 5.647, 6.286], [8.554, 3.593, 10.296], [0.608, 2.029, 7.931], [0.932, 1.259, 5.421], [1.061, 0.787, 10.204], [3.703, 7.352, 7.964], [3.731, 5.085, 10.896], [5.804, 9.42, 7.226], [5.193, 2.757, 10.534], [8.425, 5.843, 12.348], [8.168, 1.87, 6.776], [10.442, 1.592, 9.355], [9.794, 10.191, 6.653], [6.879, 2.106, 15.11], [0.055, 3.703, 15.531], [2.845, 7.691, 11.17], [0.265, 6.257, 5.533], [1.03, 7.616, 7.605], [5.348, 8.243, 6.158], [2.071, 10.156, 7.075], [5.714, 8.797, 8.73], [7.937, 3.423, 7.15], [9.994, 2.843, 10.276], [8.584, 0.428, 7.4], [2.622, 1.202, 10.337], [3.981, 3.742, 10.054], [1.293, 7.424, 11.458], [6.418, 3.913, 6.973], [10.377, 4.962, 6.44], [2.784, 7.264, 5.548], [5.117, 7.288, 10.627], [9.102, 0.774, 12.771], [8.475, 5.071, 10.919], [2.866, 9.317, 13.958], [0.256, 6.779, 8.77], [6.145, 2.242, 11.74], [8.226, 9.501, 11.09], [2.973, 2.084, 6.852], [9.467, 7.73, 9.289], [0.846, 8.879, 5.206], [9.586, 5.073, 13.229], [8.918, 4.305, 6.195], [5.349, 2.272, 14.627], [3.582, 0.27, 23.73], [10.201, 7.267, 22.267], [6.068, 2.018, 21.967], [6.03, 3.324, 18.679], [6.065, 5.517, 21.974], [4.613, 7.161, 20.103], [4.503, 3.206, 15.609], [10.01, 4.01, 20.106], [7.362, 1.536, 18.414], [2.471, 5.768, 18.962], [0.816, 9.016, 21.974], [2.039, 8.301, 18.538], [0.814, 5.518, 21.98], [10.368, 0.435, 14.237], [0.549, 6.58, 15.506], [2.288, 2.018, 23.359], [0.91, 3.753, 17.454], [8.83, 3.766, 23.735], [8.791, 2.023, 21.771], [2.733, 7.749, 15.881], [9.706, 0.4, 20.146], [3.544, 2.025, 21.775], [5.461, 5.812, 15.612], [10.201, 3.768, 22.264], [3.37, 1.817, 19.661], [9.638, 2.826, 17.832], [8.835, 2.265, 19.64], [9.129, 9.076, 19.574], [6.066, 9.017, 21.971], [5.004, 5.097, 18.052], [9.983, 7.224, 20.099], [3.542, 9.016, 21.778], [3.579, 3.767, 23.733], [8.788, 5.516, 21.778], [2.287, 5.516, 23.363], [8.504, 2.858, 16.053], [9.421, 1.16, 15.751], [7.148, 5.968, 16.86], [2.287, 9.016, 23.362], [3.666, 8.871, 19.661], [8.83, 0.27, 23.725], [8.828, 7.267, 23.737], [7.536, 9.016, 23.359], [7.979, 6.083, 18.696], [10.204, 0.268, 22.258], [6.389, 3.766, 23.784], [3.539, 5.516, 21.777], [7.538, 2.018, 23.355], [3.578, 7.266, 23.732], [4.954, 0.268, 22.26], [6.391, 0.269, 23.784], [1.139, 3.766, 23.79], [1.747, 6.643, 17.359], [7.536, 5.516, 23.362], [7.314, 9.228, 18.98], [6.057, 0.005, 18.187], [1.141, 0.268, 23.785], [1.138, 7.269, 23.794], [6.388, 7.268, 23.787], [4.469, 9.181, 17.829], [2.24, 0.09, 19.441], [1.577, 1.358, 13.778], [4.95, 3.767, 22.259], [8.79, 9.014, 21.776], [4.461, 3.73, 20.106], [0.058, 5.517, 17.992], [0.816, 2.019, 21.971], [4.951, 7.265, 22.261], [7.068, 3.894, 17.124], [3.938, 9.408, 15.758], [7.361, 3.532, 20.05], [4.81, 0.087, 20.091], [4.766, 1.766, 18.221], [4.398, 0.82, 14.498], [7.058, 6.01, 13.176], [10.264, 9.491, 17.96], [1.432, 9.922, 17.967], [2.987, 0.476, 13.365], [10.076, 5.302, 14.861], [5.626, 6.557, 14.003], [1.25, 6.936, 12.984], [8.507, 5.107, 15.678], [1.954, 2.67, 18.668], [7.602, 9.518, 13.842], [7.557, 7.782, 16.025], [2.304, 10.459, 16.581], [6.175, 10.068, 16.177], [9.443, 5.614, 19.527], [5.44, 8.28, 14.613], [0.24, 9.112, 14.59], [3.346, 0.633, 11.679], [4.272, 4.73, 16.382], [3.988, 5.487, 19.706], [1.479, 7.903, 14.435]]}, "structure_after_r2SCAN": {"cell_angstrom": [10.5, 10.5, 29.0], "elements": "Si Si O O Si O O Si O Si Si Si O O O O Si Si O O O O Si O O O O O Si O Si O O O O O Si O Si O Si O O O O O O O O O Si O Si Si Si Si O Si O O O O O Si Si O O O O O O Si O Hf O Hf O O O O O O O O O Hf O Hf Hf O O O O O O Hf Hf O Hf Hf O O O O O O Hf Hf O Hf Hf Hf O O Hf O Hf O O Hf O Hf O O Hf Hf O Hf O O O O O O Hf O O O O Hf O Hf O O O O O O Ge Ge Ge Al O O O O O O O Ge O O O Al Al Al", "tags": "0110000100011010001011010101101001010110101110000001011100011110110101012221211111212112122112121111211222211121222122222222121122211122112211111111111111111111111111", "positions_angstrom": [[4.136, 7.156, 6.405], [7.811, 10.346, 12.296], [7.585, 2.824, 11.305], [8.192, 3.64, 8.723], [0.783, 10.255, 6.057], [3.46, 0.611, 9.089], [5.888, 6.121, 8.624], [3.93, 6.567, 11.493], [10.328, 5.417, 8.002], [1.398, 2.364, 6.55], [1.23, 7.497, 5.976], [6.938, 8.849, 15.022], [0.331, 8.742, 11.219], [1.045, 3.868, 6.126], [2.635, 2.819, 10.219], [9.166, 0.664, 8.922], [3.33, 0.616, 7.482], [4.938, 7.411, 9.02], [4.201, 6.34, 13.038], [4.761, 0.127, 6.942], [5.404, 2.792, 13.042], [8.925, 7.294, 11.949], [5.347, 4.935, 7.601], [2.631, 4.766, 16.442], [4.253, 4.158, 8.511], [6.437, 0.662, 11.964], [7.31, 9.97, 7.158], [0.946, 6.395, 10.183], [9.298, 8.33, 10.769], [4.71, 5.647, 6.286], [8.569, 3.592, 10.276], [0.608, 2.029, 7.931], [0.932, 1.259, 5.421], [1.056, 0.769, 10.206], [3.703, 7.352, 7.964], [3.657, 5.094, 10.867], [5.804, 9.42, 7.226], [5.176, 2.778, 10.505], [8.43, 5.815, 12.264], [8.168, 1.87, 6.776], [10.445, 1.584, 9.349], [9.794, 10.191, 6.653], [6.961, 2.003, 14.945], [0.155, 3.6, 15.291], [2.824, 7.724, 11.185], [0.265, 6.257, 5.533], [1.03, 7.616, 7.605], [5.348, 8.243, 6.158], [2.071, 10.156, 7.075], [5.714, 8.797, 8.73], [7.937, 3.423, 7.15], [9.995, 2.825, 10.288], [8.584, 0.428, 7.4], [2.612, 1.2, 10.319], [3.948, 3.749, 10.038], [1.273, 7.417, 11.435], [6.418, 3.913, 6.973], [10.377, 4.962, 6.44], [2.784, 7.264, 5.548], [5.086, 7.278, 10.627], [9.11, 0.732, 12.615], [8.497, 5.099, 10.819], [2.934, 9.224, 13.86], [0.256, 6.779, 8.77], [6.137, 2.25, 11.687], [8.164, 9.459, 10.978], [2.973, 2.084, 6.852], [9.456, 7.701, 9.27], [0.846, 8.879, 5.206], [9.609, 5.016, 13.095], [8.918, 4.305, 6.195], [5.409, 2.166, 14.545], [3.784, 0.063, 23.545], [10.404, 7.061, 22.081], [6.27, 1.812, 21.781], [6.202, 3.136, 18.524], [6.267, 5.311, 21.788], [4.855, 6.99, 19.954], [4.6, 3.055, 15.598], [10.197, 3.793, 19.94], [7.505, 1.358, 18.277], [2.697, 5.758, 18.858], [1.018, 8.81, 21.789], [2.146, 8.188, 18.396], [1.016, 5.312, 21.795], [10.385, 0.319, 14.068], [0.631, 6.476, 15.428], [2.491, 1.812, 23.173], [1.049, 3.536, 17.185], [9.032, 3.56, 23.55], [8.993, 1.817, 21.586], [2.806, 7.661, 15.778], [9.886, 0.19, 19.965], [3.746, 1.818, 21.589], [5.545, 5.701, 15.516], [10.403, 3.561, 22.078], [3.518, 1.645, 19.47], [9.753, 2.693, 17.632], [9.014, 2.066, 19.443], [9.289, 8.865, 19.397], [6.268, 8.81, 21.786], [5.172, 4.951, 17.941], [10.19, 7.018, 19.917], [3.744, 8.809, 21.593], [3.782, 3.561, 23.548], [8.99, 5.31, 21.593], [2.49, 5.31, 23.178], [8.6, 2.774, 15.848], [9.506, 1.066, 15.596], [7.262, 5.85, 16.732], [2.489, 8.81, 23.176], [3.809, 8.647, 19.484], [9.032, 0.064, 23.54], [9.031, 7.061, 23.551], [7.739, 8.81, 23.174], [8.176, 5.927, 18.533], [10.407, 0.062, 22.073], [6.591, 3.56, 23.599], [3.741, 5.31, 21.591], [7.74, 1.812, 23.17], [3.781, 7.06, 23.546], [5.156, 0.062, 22.075], [6.593, 0.063, 23.599], [1.341, 3.56, 23.605], [1.855, 6.502, 17.253], [7.738, 5.31, 23.176], [7.477, 9.053, 18.833], [6.201, -0.176, 18.057], [1.344, 0.062, 23.599], [1.341, 7.063, 23.609], [6.59, 7.062, 23.602], [4.621, 8.973, 17.674], [2.385, -0.061, 19.321], [1.611, 1.261, 13.74], [5.153, 3.561, 22.074], [8.993, 8.807, 21.591], [4.644, 3.551, 19.941], [0.254, 5.278, 17.86], [1.019, 1.813, 21.786], [5.153, 7.059, 22.075], [7.196, 3.766, 16.968], [4.035, 9.296, 15.64], [7.562, 3.358, 19.87], [4.966, -0.128, 19.916], [4.923, 1.58, 18.069], [4.462, 0.725, 14.41], [7.057, 5.898, 13.087], [10.396, 9.336, 17.777], [1.559, 9.803, 17.84], [3.028, 0.397, 13.309], [10.178, 5.232, 14.698], [5.644, 6.458, 13.913], [1.233, 6.867, 12.938], [8.629, 5.026, 15.555], [2.132, 2.513, 18.437], [7.641, 9.464, 13.708], [7.645, 7.671, 15.88], [2.469, 10.384, 16.498], [6.291, 9.972, 16.048], [9.621, 5.401, 19.363], [5.522, 8.177, 14.507], [0.309, 9.033, 14.518], [3.37, 0.628, 11.641], [4.395, 4.606, 16.303], [4.188, 5.329, 19.565], [1.546, 7.829, 14.374]]}, "run_times": ["melt and quench of 2 cells with the learned potential PET-MAD, 64 runs (166 atoms): 2,075 to 5,449 s each on 4 vCPUs (AMD EPYC, Intel Xeon).", "r²SCAN relaxation, 128 runs (166 atoms): 101 to 726 s each on 16 vCPUs (AMD EPYC, Intel Xeon).", "HSE06 single point, 4 runs (166 atoms): 355 to 490 s each on 16 vCPUs (AMD EPYC)."]}